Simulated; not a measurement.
{"series": "Ions by the loss of OH from MO(OH)3, in the gas", "what_changes": "the central atom, M", "about": "These values are gathered from the members' own records, and the series may have further members that aren't given here. A pair of members is compared in the methods that have both. The methods disagree on it if two put it in opposite orders, each by more than any stated margin, and it's otherwise too close to tell if one is within that margin. Signs are counted likewise. A percentage is null where the mean size is within the margin. Agreement between methods doesn't show that they're right.", "quantities": [{"quantity": "the threshold at 0 K of dissociative attachment, with the electron on what is lost, in eV", "methods_and_checks": ["A threshold is the least energy that an electron has to bring for the parts at rest, with no barrier or resonance calculated, and a negative one means that the step gives out energy. Single points in PySCF, in a triple-zeta basis with diffuse functions (quadruple zeta for CCSD(T)), on ωB97X-D3(BJ) structures, with a shared spin–orbit shift and, unless the value is vertical, zero-point energy. A member may never have been made. Each ion has the lowest form that any start reached. Other isomers weren't searched for, and may lie lower. Thresholds of attachment aren't checked against measurements."], "members": [{"member": "e⁻ + VO(OH)3 → VO(OH)2 + OH⁻", "ωB97M-V": 2.14, "PBE0-D3(BJ)": 2.33, "r²SCAN-D4": 2.69, "B2GP-PLYP-D3(BJ)": 2.63, "CCSD(T)": 2.47}, {"member": "e⁻ + NbO(OH)3 → NbO(OH)2 + OH⁻", "ωB97M-V": 3.36, "PBE0-D3(BJ)": 3.43, "r²SCAN-D4": 3.47, "B2GP-PLYP-D3(BJ)": 3.4, "CCSD(T)": 3.34}, {"member": "e⁻ + TaO(OH)3 → TaO(OH)2 + OH⁻", "ωB97M-V": 3.78, "PBE0-D3(BJ)": 3.81, "r²SCAN-D4": 3.83, "B2GP-PLYP-D3(BJ)": 3.79, "CCSD(T)": 3.71}], "agreement": {"margin": 0.05, "all methods": {"on_each_member's_sign": {"agree": 3, "disagree": 0}, "on_each_pair's_order": {"agree": 3, "disagree": 0}}, "PBE0-D3(BJ) against ωB97M-V": {"on_each_member's_sign": {"agree": 3, "disagree": 0}, "on_each_pair's_order": {"agree": 3, "disagree": 0}, "mean_difference": 0.0967, "mean_absolute_difference_as_percent_of_the_mean_size": 3.1, "mean_absolute_difference_in_changes_between_members_as_percent_of_their_mean_size": 9.8}, "r²SCAN-D4 against ωB97M-V": {"on_each_member's_sign": {"agree": 3, "disagree": 0}, "on_each_pair's_order": {"agree": 3, "disagree": 0}, "mean_difference": 0.237, "mean_absolute_difference_as_percent_of_the_mean_size": 7.7, "mean_absolute_difference_in_changes_between_members_as_percent_of_their_mean_size": 30.5}, "B2GP-PLYP-D3(BJ) against ωB97M-V": {"on_each_member's_sign": {"agree": 3, "disagree": 0}, "on_each_pair's_order": {"agree": 3, "disagree": 0}, "mean_difference": 0.18, "mean_absolute_difference_as_percent_of_the_mean_size": 5.8, "mean_absolute_difference_in_changes_between_members_as_percent_of_their_mean_size": 29.3}, "CCSD(T) against ωB97M-V": {"on_each_member's_sign": {"agree": 3, "disagree": 0}, "on_each_pair's_order": {"agree": 3, "disagree": 0}, "mean_difference": 0.08, "mean_absolute_difference_as_percent_of_the_mean_size": 4.5, "mean_absolute_difference_in_changes_between_members_as_percent_of_their_mean_size": 24.4}}}, {"quantity": "the threshold at 0 K of dissociative ionisation, in eV", "methods_and_checks": ["A threshold is the least energy that an electron has to bring for the parts at rest, with no barrier or resonance calculated, and a negative one means that the step gives out energy. Single points in PySCF, in a triple-zeta basis with diffuse functions (quadruple zeta for CCSD(T)), on ωB97X-D3(BJ) structures, with a shared spin–orbit shift and, unless the value is vertical, zero-point energy. A member may never have been made. Each ion has the lowest form that any start reached. Other isomers weren't searched for, and may lie lower. The check that follows covers only the members that are marked as within it. On 16 measured thresholds of dissociative ionisation (of halomethanes, three hydrides and three carbonyls), ωB97M-V is off by a mean of 0.25 eV (2.1%), which passes the limit of 3% that was set beforehand, as do its trends."], "members": [{"member": "e⁻ + VO(OH)3 → VO(OH)2⁺ + OH + 2 e⁻", "ωB97M-V": 12.82, "PBE0-D3(BJ)": 12.77, "r²SCAN-D4": 12.85, "B2GP-PLYP-D3(BJ)": 12.65, "CCSD(T)": 12.9}, {"member": "e⁻ + NbO(OH)3 → NbO(OH)2⁺ + OH + 2 e⁻", "ωB97M-V": 12.73, "PBE0-D3(BJ)": 12.62, "r²SCAN-D4": 12.64, "B2GP-PLYP-D3(BJ)": 12.68, "CCSD(T)": 12.78}, {"member": "e⁻ + TaO(OH)3 → TaO(OH)2⁺ + OH + 2 e⁻", "ωB97M-V": 13.28, "PBE0-D3(BJ)": 13.13, "r²SCAN-D4": 13.18, "B2GP-PLYP-D3(BJ)": 13.22, "CCSD(T)": 13.26}], "agreement": {"margin": 0.05, "all methods": {"on_each_member's_sign": {"agree": 3, "disagree": 0}, "on_each_pair's_order": {"agree": 2, "disagree": 0, "too_close_to_tell": 1}}, "PBE0-D3(BJ) against ωB97M-V": {"on_each_member's_sign": {"agree": 3, "disagree": 0}, "on_each_pair's_order": {"agree": 3, "disagree": 0}, "mean_difference": -0.103, "mean_absolute_difference_as_percent_of_the_mean_size": 0.8, "mean_absolute_difference_in_changes_between_members_as_percent_of_their_mean_size": 18.2}, "r²SCAN-D4 against ωB97M-V": {"on_each_member's_sign": {"agree": 3, "disagree": 0}, "on_each_pair's_order": {"agree": 3, "disagree": 0}, "mean_difference": -0.0533, "mean_absolute_difference_as_percent_of_the_mean_size": 0.6, "mean_absolute_difference_in_changes_between_members_as_percent_of_their_mean_size": 23.6}, "B2GP-PLYP-D3(BJ) against ωB97M-V": {"on_each_member's_sign": {"agree": 3, "disagree": 0}, "on_each_pair's_order": {"agree": 2, "disagree": 0, "too_close_to_tell": 1}, "mean_difference": -0.0933, "mean_absolute_difference_as_percent_of_the_mean_size": 0.7, "mean_absolute_difference_in_changes_between_members_as_percent_of_their_mean_size": 21.8}, "CCSD(T) against ωB97M-V": {"on_each_member's_sign": {"agree": 3, "disagree": 0}, "on_each_pair's_order": {"agree": 3, "disagree": 0}, "mean_difference": 0.0367, "mean_absolute_difference_as_percent_of_the_mean_size": 0.4, "mean_absolute_difference_in_changes_between_members_as_percent_of_their_mean_size": 18.2}}}, {"quantity": "the threshold at 0 K of dissociative attachment, with the electron on what remains, in eV", "methods_and_checks": ["A threshold is the least energy that an electron has to bring for the parts at rest, with no barrier or resonance calculated, and a negative one means that the step gives out energy. Single points in PySCF, in a triple-zeta basis with diffuse functions (quadruple zeta for CCSD(T)), on ωB97X-D3(BJ) structures, with a shared spin–orbit shift and, unless the value is vertical, zero-point energy. A member may never have been made. Each ion has the lowest form that any start reached. Other isomers weren't searched for, and may lie lower. Thresholds of attachment aren't checked against measurements."], "members": [{"member": "e⁻ + VO(OH)3 → VO(OH)2⁻ + OH", "note": "ωB97M-V is 0.63 eV from CCSD(T) for this value, so the main value is unsure. CCSD(T) is unsure, since its triples move it by 1.13 eV for this value.", "ωB97M-V": 2.48, "PBE0-D3(BJ)": 2.63, "r²SCAN-D4": 3.29, "B2GP-PLYP-D3(BJ)": 3.37, "CCSD(T)": 3.11}, {"member": "e⁻ + NbO(OH)3 → NbO(OH)2⁻ + OH", "ωB97M-V": 4.1, "PBE0-D3(BJ)": 4.18, "r²SCAN-D4": 4.3, "B2GP-PLYP-D3(BJ)": 4.19, "CCSD(T)": 4.07}, {"member": "e⁻ + TaO(OH)3 → TaO(OH)2⁻ + OH", "ωB97M-V": 4.34, "PBE0-D3(BJ)": 4.34, "r²SCAN-D4": 4.47, "B2GP-PLYP-D3(BJ)": 4.37, "CCSD(T)": 4.23}], "agreement": {"margin": 0.05, "all methods": {"on_each_member's_sign": {"agree": 3, "disagree": 0}, "on_each_pair's_order": {"agree": 3, "disagree": 0}}, "PBE0-D3(BJ) against ωB97M-V": {"on_each_member's_sign": {"agree": 3, "disagree": 0}, "on_each_pair's_order": {"agree": 3, "disagree": 0}, "mean_difference": 0.0767, "mean_absolute_difference_as_percent_of_the_mean_size": 2.1, "mean_absolute_difference_in_changes_between_members_as_percent_of_their_mean_size": 8.1}, "r²SCAN-D4 against ωB97M-V": {"on_each_member's_sign": {"agree": 3, "disagree": 0}, "on_each_pair's_order": {"agree": 3, "disagree": 0}, "mean_difference": 0.38, "mean_absolute_difference_as_percent_of_the_mean_size": 10.4, "mean_absolute_difference_in_changes_between_members_as_percent_of_their_mean_size": 36.6}, "B2GP-PLYP-D3(BJ) against ωB97M-V": {"on_each_member's_sign": {"agree": 3, "disagree": 0}, "on_each_pair's_order": {"agree": 3, "disagree": 0}, "mean_difference": 0.337, "mean_absolute_difference_as_percent_of_the_mean_size": 9.2, "mean_absolute_difference_in_changes_between_members_as_percent_of_their_mean_size": 46.2}, "CCSD(T) against ωB97M-V": {"on_each_member's_sign": {"agree": 3, "disagree": 0}, "on_each_pair's_order": {"agree": 3, "disagree": 0}, "mean_difference": 0.163, "mean_absolute_difference_as_percent_of_the_mean_size": 7.1, "mean_absolute_difference_in_changes_between_members_as_percent_of_their_mean_size": 39.8}}}]}